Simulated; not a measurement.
{"formula": "Mo3Re2C", "space_group": "P4_132", "property": "plasma frequency and Fermi velocity", "method": {"name": "r²SCAN", "program": "The DFT code and BoltzTraP2 26.3.1", "known_error": "In our tests on 28 metals, its plasma frequencies missed the measured ones by 13% in the median and were mostly too high, most of all in the magnets Fe and FeSn, at 1.7 and 2.6 times the measured."}, "notes": ["BoltzTraP2 interpolated the bands from 40 irreducible k-points. The sums over the Fermi surface are at 300 K, without spin–orbit coupling. The plasma frequency is Drude's, unscreened. All electrons are taken to have one mean free path λ, which isn't calculated. Correlations that make electrons heavier are left out."], "values": {"plasma_frequency_eV": 2.1, "rms_fermi_velocity_1e5_m_per_s": 1.73, "resistivity_times_mean_free_path_1e-16_ohm_m2": 21.0}, "structure": {"cell": {"a": 6.901}, "sites": [["Mo", "12d", 0.125, 0.2061, 0.4561], ["Re", "8c", 0.0686, 0.0686, 0.0686], ["C", "4a", 0.375, 0.375, 0.375]], "relaxed_in": "r²SCAN", "starting_structure": "a calculated one from the Materials Project"}, "ground_state": {"method": "r²SCAN", "program": "dft", "energy_above_hull_meV_per_atom": 82, "magnetic_order": "none"}, "notes_on_the_results": {"notes": ["On their own k-mesh, these sums have 0.78 states per eV and atom at the Fermi level."]}, "run_times": {"this_property": ["r²SCAN single point with band energies, 3 runs (24 atoms, 128 k-points): from 12 s (bands at 19 k-points) to 2.0 min (bands at 320 k-points) on 16 vCPUs (AMD EPYC), summing to 2.6 min.", "BoltzTraP2, band interpolation and Boltzmann transport, 2 runs (24 atoms, 12 bands): 2 s (19 irreducible k-points) and 3 s (40 irreducible k-points) on 4 vCPUs (AMD EPYC).", "Together these used 41 vCPU-minutes."]}}